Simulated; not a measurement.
{"material": "amorphous Ge₂₈Sn₆Te₄₅Se₂₁", "nominal_atomic_percent": {"Ge": 28.0, "Se": 21.0, "Sn": 6.0, "Te": 45.0}, "how_its_cells_were_made": "A learned potential (a NEP) cooled 6 melts of about 100 atoms (starting temperature 1200 K) at 0.7 K/ps, under 0.3 GPa, and another, PET-MAD, annealed them. VASP, in r²SCAN+rVV10 without spin, then relaxed each glass's atoms and volume at 0 K. The melts were cooled under a load, which was chosen to bring six trial glasses near their measured densities. So fast a quench leaves more disorder than a real glass has, and the composition may really crystallise or unmix.", "cell": "Number 6 of 6. One cell's values scatter about the glass's.", "atoms_in_the_cell": {"Ge": 28, "Se": 21, "Sn": 6, "Te": 45}, "structure": {"method": "A learned potential's quench, last relaxed in r²SCAN+rVV10 by our DFT code.", "cubic_cell_side_angstrom": 14.708, "positions_angstrom": {"Ge": [[13.82, 6.56, 4.64], [7.08, 0.65, 2.1], [3.86, 9.37, 14.28], [0.6, 7.18, 13.67], [6.41, 8.08, 7.19], [14.02, 13.68, 4.82], [0.33, 3.19, 0.05], [2.75, 12.0, 6.75], [10.64, 11.41, 11.2], [8.43, 10.74, 1.79], [12.71, 5.18, 1.52], [9.22, 6.92, 0.87], [2.83, 0.75, 13.85], [4.69, 11.03, 8.13], [14.07, 10.15, 7.41], [9.47, 3.73, 10.54], [12.4, 1.57, 10.02], [3.91, 5.5, 8.92], [13.11, 10.02, 12.78], [1.0, 14.63, 1.65], [10.75, 14.3, 0.63], [9.93, 5.99, 7.78], [6.6, 4.57, 0.84], [7.72, 7.42, 13.6], [3.25, 1.67, 8.76], [1.18, 0.63, 5.68], [1.24, 3.93, 6.63], [11.73, 3.01, 13.17]], "Se": [[6.18, 2.2, 0.47], [8.2, 1.81, 10.27], [8.81, 4.7, 1.66], [14.33, 2.26, 6.85], [6.06, 1.35, 4.09], [3.44, 14.58, 1.36], [11.38, 0.91, 12.11], [1.13, 5.26, 4.63], [5.13, 9.67, 5.91], [11.52, 3.69, 9.29], [9.11, 8.37, 2.69], [12.01, 5.21, 3.82], [8.28, 5.68, 9.78], [0.48, 0.16, 14.02], [12.35, 0.4, 3.9], [3.05, 7.16, 13.93], [1.68, 13.92, 7.85], [0.37, 5.57, 1.09], [9.42, 0.82, 2.43], [4.66, 3.57, 10.06], [9.69, 4.12, 12.88]], "Sn": [[10.15, 13.56, 4.24], [6.31, 13.83, 5.7], [6.78, 2.75, 8.24], [11.49, 9.29, 4.42], [2.87, 8.0, 6.19], [3.71, 2.55, 2.29]], "Te": [[9.46, 0.38, 6.74], [0.68, 2.14, 2.93], [6.28, 5.34, 13.08], [8.64, 14.05, 13.68], [4.2, 7.59, 10.51], [3.91, 9.94, 2.15], [4.76, 12.21, 11.55], [14.57, 13.15, 9.7], [12.79, 12.58, 12.24], [3.0, 3.37, 13.97], [1.19, 10.34, 5.38], [5.67, 5.9, 2.97], [13.96, 8.52, 2.99], [11.65, 6.82, 14.55], [13.91, 4.22, 12.18], [11.28, 9.66, 9.29], [12.2, 14.18, 8.42], [3.73, 13.11, 4.62], [8.65, 10.84, 8.18], [12.38, 11.83, 5.93], [0.15, 12.44, 2.59], [13.49, 8.46, 10.83], [5.32, 5.72, 6.72], [1.33, 5.6, 8.64], [10.44, 9.89, 13.4], [6.7, 13.17, 0.7], [6.72, 9.09, 9.61], [12.88, 7.66, 6.83], [0.16, 1.98, 10.84], [8.74, 4.52, 5.86], [3.53, 2.79, 6.19], [0.14, 9.72, 14.66], [6.34, 9.68, 13.35], [2.48, 11.2, 12.97], [4.26, 0.22, 11.72], [12.16, 2.64, 0.99], [8.0, 11.57, 4.34], [9.5, 7.74, 11.69], [8.86, 8.13, 6.38], [8.48, 12.57, 10.45], [10.96, 11.82, 1.86], [3.31, 7.39, 2.93], [2.66, 9.46, 9.01], [10.66, 2.58, 5.54], [5.47, 0.1, 8.49]]}}, "density": {"method": "The volume that VASP's r²SCAN+rVV10 gave after the learned potential's quench.", "known_error": "It was about 4% under the measured density in 32 chalcogenide glasses and films.", "g_per_cm3": 5.3}, "thermal_conductivity": {"method": "Calculated by the harmonic theory of Allen and Feldman, in r²SCAN+rVV10 without spin, by our plane-wave PAW DFT code. That relaxed the cell's atoms again at its volume, to 0.003 eV/Å, and found its force constants by perturbation theory, at 300 eV and Γ. They were interpolated to 4×4×4 wavevectors. The long-ranged forces of the Born charges are left out in this cell, where the filled and empty levels at that k-point, which may be a defect's, lie within 0.5 eV, and the levels there are smeared by 0.05 eV. A mode's diffusivity sums its couplings to the others by the heat flux, and we gave that sum's delta function a Gaussian's standard deviation of 0.32 meV, which is four spacings of the lower half of the modes. The modes have Bose–Einstein statistics, and the structure is frozen at every temperature. Anharmonicity, the long free paths of sound waves, any electrons' heat and a film's interfaces are left out.", "known_error": "It usually reads low, and it failed its check on changes. For about 35 chalcogenide glasses and films at room temperature, it gave a median of about 0.75 of the measured value, and 0.6 to 1.15 for eight in ten. Most bulk selenides read about 0.7, as did Ge₂Sb₂Te₅, the best-measured film, while one laboratory's films and two Te-rich glasses mostly read high. It followed the changes among bulk Ge–Ga–Se glasses, but among like tellurides it did worse than assuming none. Other temperatures are unchecked, and many such glasses soften or crystallise below 600 K.", "at_300_k_w_per_m_k": 0.138, "along_x_y_and_z_at_300_k_w_per_m_k": [0.139, 0.15, 0.126], "by_temperature_w_per_m_k": {"100 K": 0.129, "150 K": 0.134, "200 K": 0.137, "250 K": 0.138, "300 K": 0.138, "400 K": 0.139, "500 K": 0.139, "600 K": 0.139}}, "run_times": ["r²SCAN+rVV10 relaxation, perturbation theory and Allen–Feldman sums in our DFT code (100 atoms): 1,040 s on 16 vCPUs (AMD EPYC)."]}